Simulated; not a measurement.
{"formula": "La4SnSe2S", "space_group": "Imma", "property": "Bader charges", "method": {"name": "r²SCAN+rVV10, with Bader's analysis of the density", "program": "our DFT code", "known_error": "In our tests on over 100 crystals, our DFT code's and VASP's mean charges of an element differed by 0.01 e in the median, and by about 0.3 e at most, in perchlorates, where our DFT code's match a calculation with all the electrons."}, "notes": ["Sites are numbered by element in the order of the structure's list, and are given only where an element's atoms differ by 0.05 e or more.", "A Bader charge is not an oxidation state: in a salt it's usually smaller, and in an alloy it also counts how the atoms share the space.", "Our own script averages the atoms' charges, and gives any maximum of the density on a bond between two like atoms of a non-metal or metalloid to those atoms.", "Electrons between the atoms, as in an electride, count as an atom's unless the density has a maximum there.", "The values leave out spin–orbit coupling."], "values": {"mean_charges_e": {"La": 1.56, "Sn": -1.78, "Se": -1.46, "S": -1.53}, "charges_of_unlike_sites_e": {"La1": 1.59, "La2": 1.53}, "mean_basin_volumes_Å3": {"La": 23.9, "Sn": 41.1, "Se": 33.9, "S": 30.6}}, "structure": {"cell": {"a": 8.683, "b": 8.765, "c": 12.347}, "sites": [["La", "8h", 0, 0.0084, 0.7476], ["La", "8i", 0.2435, 0.25, 0.5039], ["Sn", "4a", 0, 0, 0], ["Se", "4b", 0, 0, 0.5], ["Se", "4c", 0.25, 0.25, 0.25], ["S", "4d", 0.25, 0.25, 0.75]], "relaxed_in": "r²SCAN+rVV10", "starting_structure": "a calculated one from the Alexandria database"}, "ground_state": {"method": "r²SCAN+rVV10", "program": "our DFT code", "energy_above_hull_meV_per_atom": 32, "magnetic_order": "none"}, "run_times": {"this_property": ["Our DFT code, r²SCAN+rVV10 single point with Bader charges (16 atoms, 192 k-points): 23 s on 16 vCPUs (Intel Xeon)."]}}